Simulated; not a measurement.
{"formula": "Na2Mg(SO4)2·16H2O", "space_group": "P-1", "property": "spin–orbit splittings at the band edges", "method": {"name": "r²SCAN with spin–orbit coupling", "program": "dft", "known_error": "In our tests on 11 semiconductors with no atom heavier than tellurium, r²SCAN's split-off energies were typically 5% under the measured ones (in Carrier and Wei, arXiv:cond-mat/0403409), while its gaps are usually too narrow, and its spin splittings have had only one test against measurement (Sakano et al., arXiv:1205.3005)."}, "notes": ["The bands, and so the gap, were made self-consistent with spin–orbit coupling, with no atom moved.", "The crystal has an inversion, which with time reversal keeps every level twofold, so no band's spins are split.", "Coordinates of k are in the reciprocal axes of the conventional cell.", "The remaining notes are on the crystal's structure and ground state.", "The gap in r²SCAN+rVV10 is typically 20 to 30% too narrow, by our tests."], "structure": {"cell": {"a": 6.492, "b": 6.547, "c": 14.309, "alpha": 87.62, "beta": 79.43, "gamma": 65.73}, "sites": [["Na", "2i", 0.2503, 0.9476, 0.5494], ["Mg", "1a", 0, 0, 0], ["H", "2i", 0.0825, 0.9651, 0.8065], ["H", "2i", 0.144, 0.0712, 0.1662], ["H", "2i", 0.1736, 0.1979, 0.7229], ["H", "2i", 0.1841, 0.576, 0.667], ["H", "2i", 0.2055, 0.762, 0.3691], ["H", "2i", 0.1846, 0.5485, 0.9694], ["H", "2i", 0.1993, 0.5959, 0.0732], ["H", "2i", 0.2033, 0.997, 0.3492], ["H", "2i", 0.214, 0.422, 0.8344], ["H", "2i", 0.3223, 0.3722, 0.5401], ["H", "2i", 0.2878, 0.3315, 0.4399], ["H", "2i", 0.356, 0.0964, 0.9204], ["H", "2i", 0.4052, 0.9926, 0.7275], ["H", "2i", 0.4303, 0.5674, 0.642], ["H", "2i", 0.443, 0.8333, 0.9148], ["H", "2i", 0.4486, 0.4203, 0.85], ["S", "2i", 0.2387, 0.3927, 0.2449], ["O", "2i", 0.0116, 0.4883, 0.7543], ["O", "2i", 0.0253, 0.0533, 0.1394], ["O", "2i", 0.1179, 0.6632, 0.0213], ["O", "2i", 0.1603, 0.9086, 0.3992], ["O", "2i", 0.2538, 0.0359, 0.7109], ["O", "2i", 0.296, 0.5911, 0.6144], ["O", "2i", 0.3003, 0.1484, 0.2512], ["O", "2i", 0.2961, 0.4754, 0.3271], ["O", "2i", 0.3267, 0.9697, 0.9481], ["O", "2i", 0.3318, 0.254, 0.4972], ["O", "2i", 0.3346, 0.3594, 0.8723], ["O", "2i", 0.3688, 0.4343, 0.1552]], "relaxed_in": "r²SCAN+rVV10", "starting_structure": "a measured one from the Crystallography Open Database"}, "values": {"r²SCAN_gap_without_the_coupling_eV": 5.98, "r²SCAN_gap_with_the_coupling_eV": 5.98, "valence_top_at": "near k = (0.42, 0.42, −0.33)", "conduction_bottom_at": "Γ", "valence_spin_splitting_meV": 0, "valence_spin_splitting_coefficient_α_eV_Å": 0, "conduction_spin_splitting_meV": 0, "conduction_spin_splitting_coefficient_α_eV_Å": 0}, "ground_state": {"method": "r²SCAN+rVV10", "program": "dft", "energy_above_hull_meV_per_atom": 3, "magnetic_order": "none"}, "notes_on_the_results": {"notes": ["Without the coupling, neither edge is a threefold level that lies clear of the other bands, so no split-off energy is given."]}, "run_times": {"this_property": ["r²SCAN single point, 2 runs (61 atoms): 10 s (24 k-points) and 17 s (72 k-points) on 16 vCPUs (AMD EPYC).", "r²SCAN single point with band energies, 2 runs (61 atoms, 24 k-points): 17 s (bands at 30 k-points) and 20 s (bands at 75 k-points) on 16 vCPUs (AMD EPYC).", "r²SCAN+SOC single point with band energies (61 atoms, 24 k-points, with a search for the band edges over many further k-points): 25 s on 16 vCPUs (AMD EPYC).", "Together these used 24 vCPU-minutes."]}}